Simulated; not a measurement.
{"formula": "MnSb2O6", "space_group": "P-31m", "property": "refractive index and optical absorption", "method": {"name": "r²SCAN+U by independent particles, moved to HSE06's gap, without excitons, local fields, phonons or spin–orbit coupling", "program": "dft", "known_error": "We have no test on magnets, and in our tests on 54 other crystals with direct gaps over 1.2 eV, it missed the refractive index measured below the gap by 3% on average."}, "notes": ["In a magnet one shift for all transitions is crude, and those within an ion's own shell, which colour many such crystals, are missing. If p, d or f levels of Sb form a band edge, spin–orbit coupling mixes them, which can brighten a weak or forbidden transition, though not one that parity forbids, and can shrink the spread between polarisations.", "The onsets share the error of HSE06's gap. In our tests on eight chalcogenides of divalent manganese, HSE06 missed the measured gap by 0.3 eV on average, and was about 1 eV too narrow in the one oxide.", "The remaining notes are on the crystal's structure and ground state.", "A real form can lie above another if it is made at high pressure or temperature. DFT can also misrank two forms, as r²SCAN puts rutile above anatase, and hcp Co above bcc.", "In our tests on oxides of divalent Mn or Ni, the gap in r²SCAN with a U was mostly too narrow, by up to 1.8 eV.", "r²SCAN+U can choose the wrong magnetic order, or give one to a crystal that really has none."], "caution": "The crystal's structure or ground state is in some doubt; see the notes after the results.", "values": {"refractive_index_at_long_wavelengths": 1.92, "electronic_permittivity": 3.68, "refractive_index_at_589_nm": 1.96, "refractive_index_at_589_nm_by_polarisation": {"across c": 1.98, "along c": 1.91}, "birefringence_at_long_wavelengths": 0.072, "birefringence_at_589_nm": 0.073, "abbe_number": 32, "onset_of_direct_absorption_at_1_per_μm_eV": 3.92, "onset_above_band_gap_eV": 0.93, "onset_of_direct_absorption_at_10_per_μm_eV": 4.75, "direct_absorption_at_589_nm_per_μm": 0, "efficiency_of_an_ideal_solar_cell_0.5_μm_thick_by_direct_absorption_percent": 1.1}, "structure": {"cell": {"a": 5.219, "c": 4.66}, "sites": [["Mn", "1a", 0, 0, 0], ["Sb", "2d", "1/3", "2/3", 0.5], ["O", "6k", 0.3576, 0, 0.2698]], "relaxed_in": "r²SCAN+U (U = 1.7 eV on Mn)", "starting_structure": "a measured one from the Crystallography Open Database"}, "ground_state": {"method": "r²SCAN+U", "program": "dft", "energy_above_hull_meV_per_atom": 27, "magnetic_order": "antiferromagnetic"}, "notes_on_the_results": {"notes": ["Every transition is moved up by 0.93 eV, which makes the least direct gap 2.99 eV, as in HSE06. That is also its band gap.", "The transition across r²SCAN+U's least direct gap is forbidden or nearly so: its Kane energy 2|p|²/m is under 0.01 eV. The first transition at that point whose mean Kane energy is 1 eV or more lies 1.15 eV higher.", "Direct absorption that is under 1 per μm, but can still matter in a thick piece, begins at the least direct gap of 2.99 eV.", "Some polarisation reaches 1 per μm at 3.71 eV, and at 3.96 eV all of them do, a spread of 0.25 eV. By axis, it is first reached at 3.96 eV across c and 3.71 eV along c.", "Up to 10 eV, the mean ε₂, smoothed, has a peak of 1.8 at 6.8 eV.", "Sunlight (AM1.5G) offers 1.9 mA/cm² above the band gap of 2.99 eV, of which a film 500 nm thick on a mirror, with no reflection at its front, absorbs 0.5. With only the radiative loss of a perfect absorber with that gap, a film's efficiency would be 1.1%.", "The remaining notes are on the crystal's structure and ground state.", "The crystal lies 27 meV per atom above another structure of this formula, a measured one (COD 1530956) in space group P321.", "In rougher runs, whose k-points may differ, another magnetic order has nearly the lowest one's energy, and a gap in r²SCAN+U that is about 0.3 eV narrower."]}, "run_times": {"this_property": ["HSE06 single point (18 atoms, 48 k-points, spin-polarised): 56 s on 16 vCPUs (AMD EPYC).", "r²SCAN+U single point with independent-particle optics, 2 runs (18 atoms, 196 k-points, spin-polarised): 20 s (1 k-point for the optics, 36 empty bands) and 3.1 min (60 empty bands) on 16 vCPUs.", "Together these used 69 vCPU-minutes."]}}